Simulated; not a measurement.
{"formula": "GaHfSbO6", "space_group": "P4_2nm", "property": "spin–orbit splittings at the band edges", "method": {"name": "r²SCAN with spin–orbit coupling", "program": "dft", "known_error": "In our tests on 11 semiconductors with no atom heavier than tellurium, r²SCAN's split-off energies were typically 5% under the measured ones (in Carrier and Wei, arXiv:cond-mat/0403409), while its gaps are usually too narrow, and its spin splittings have had only one test against measurement (Sakano et al., arXiv:1205.3005)."}, "notes": ["The bands, and so the gap, were made self-consistent with spin–orbit coupling, with no atom moved.", "The remaining notes are on the crystal's structure and ground state.", "The gap in r²SCAN is typically 20 to 30% too narrow, by our tests."], "values": {"r²SCAN_gap_without_the_coupling_eV": 3.22, "r²SCAN_gap_with_the_coupling_eV": 3.22, "valence_top_at": "Γ", "conduction_bottom_at": "Γ", "valence_spin_splitting_meV": 0, "valence_spin_splitting_coefficient_α_eV_Å": "under 0.05", "conduction_spin_splitting_meV": 0, "conduction_spin_splitting_coefficient_α_eV_Å": "under 0.05"}, "structure": {"cell": {"a": 4.693, "c": 9.307}, "sites": [["Ga", "2a", 0, 0, 0], ["Hf", "2a", 0, 0, 0.3317], ["Sb", "2a", 0, 0, 0.6669], ["O", "4c", 0.1878, 0.1878, 0.8328], ["O", "4c", 0.1988, 0.1988, 0.5064], ["O", "4c", 0.2002, 0.2002, 0.1621]], "relaxed_in": "r²SCAN", "starting_structure": "a calculated one from the Alexandria database"}, "ground_state": {"method": "r²SCAN", "program": "dft", "energy_above_hull_meV_per_atom": 35, "magnetic_order": "none"}, "notes_on_the_results": {"notes": ["Without the coupling, neither edge is a threefold level that lies clear of the other bands, so no split-off energy is given.", "Spins at the valence edge: the band's two branches lie within 1 meV of each other. Near Γ they have no splitting that is linear in k, or one with a coefficient under 0.05 eV Å.", "Spins at the conduction edge: the band's two branches lie within 1 meV of each other. Near Γ they have no splitting that is linear in k, or one with a coefficient under 0.05 eV Å. The fit gives about 0.009, which is too small to be resolved here."]}, "run_times": {"this_property": ["r²SCAN+SOC single point with band energies (18 atoms, 75 k-points, with a search for the band edges over many further k-points): 48 s on 16 vCPUs (AMD EPYC)."]}}